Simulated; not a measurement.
{"formula": "Y3Ag2In3", "space_group": "P-62m", "property": "plasma frequency and Fermi velocity", "method": {"name": "r²SCAN", "program": "The DFT code and BoltzTraP2 26.3.1", "known_error": "In our tests on 28 metals, its plasma frequencies missed the measured ones by 13% in the median and were mostly too high, most of all in the magnets Fe and FeSn, at 1.7 and 2.6 times the measured."}, "notes": ["BoltzTraP2 interpolated the bands from 247 irreducible k-points. The sums over the Fermi surface are at 300 K, without spin–orbit coupling. The plasma frequency is Drude's, unscreened. All electrons are taken to have one mean free path λ, which isn't calculated. Correlations that make electrons heavier are left out."], "structure": {"cell": {"a": 7.705, "c": 3.827}, "sites": [["Y", "3f", 0.4032, 0, 0], ["Ag", "2d", "1/3", "2/3", 0.5], ["In", "3g", 0.7623, 0, 0.5]], "relaxed_in": "r²SCAN", "starting_structure": "a calculated one from the Alexandria database"}, "values": {"plasma_frequency_eV": 4.08, "rms_fermi_velocity_1e5_m_per_s": 5.49, "resistivity_times_mean_free_path_1e-16_ohm_m2": 16.9, "lowest_plasma_frequency_eV": 3.18, "highest_plasma_frequency_eV": 5.45, "resistivity_times_mean_free_path_along_best_axis_1e-16_ohm_m2": 9.65, "resistivity_times_mean_free_path_along_worst_axis_1e-16_ohm_m2": 27.0}, "ground_state": {"method": "r²SCAN", "program": "dft", "energy_above_hull_meV_per_atom": 45, "magnetic_order": "none"}, "notes_on_the_results": {"notes": ["The plasma frequency is 3.18 eV in the ab plane and 5.45 along c, with a root mean square of 4.08. On their own k-mesh, these sums have 0.52 states per eV and atom at the Fermi level.", "The resistivity times λ is 27.0 × 10⁻¹⁶ Ω m² in the ab plane and 9.65 along c, with a harmonic mean of 16.9."]}, "run_times": {"this_property": ["r²SCAN single point with band energies, 2 runs (8 atoms, 250 k-points): 25 s (bands at 49 k-points) and 26 s (bands at 108 k-points) on 4 vCPUs (AMD EPYC).", "r²SCAN single point with band energies, 3 runs (8 atoms, 250 k-points): from 15 s (bands at 247 k-points) to 20 s (bands at 320 k-points) on 16 vCPUs (AMD EPYC), summing to 53 s.", "BoltzTraP2, band interpolation and Boltzmann transport, 3 runs (8 atoms, 8 bands): from 6 s (49 irreducible k-points) to 7 s (247 irreducible k-points) on 4 vCPUs (AMD EPYC), summing to 19 s.", "Together these used 19 vCPU-minutes."]}}